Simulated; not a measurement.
{"formula": "Ba2InPaO6", "space_group": "Fm-3m", "property": "refractive index and optical absorption", "method": {"name": "r²SCAN by independent particles, moved to HSE06's gap, without excitons, local fields, phonons or spin–orbit coupling", "program": "dft", "known_error": "In our tests on 54 crystals with direct gaps over 1.2 eV, it missed the refractive index measured below the gap by 3% on average, while Abbe numbers were about a quarter too high, and absorption near the edge was often only half the measured."}, "notes": ["If p, d or f levels of Pa form a band edge, spin–orbit coupling mixes them, which can brighten a weak or forbidden transition, though not one that parity forbids. r²SCAN misplaces the f levels of Pa, so the transitions from or to them are unreliable.", "The onsets share the error of HSE06's gap. In our three tests on gaps that end in an empty f level, HSE06 without spin–orbit coupling lay 0 to 1.1 eV above the measured optical gap.", "The remaining notes are on the crystal's structure and ground state.", "Few compounds of Pa have been made, so a missing competing phase is likelier than usual.", "Where empty 5f levels set the gap, that in r²SCAN can be far narrower than a hybrid functional's, and we haven't tested it against measurement.", "With spin–orbit coupling a gap in r²SCAN is usually too narrow, so it needn't be nearer the real one than the gap without."], "caution": "Some of these results are doubtful; see the notes after them.", "structure": {"cell": {"a": 8.638}, "sites": [["Ba", "8c", 0.25, 0.25, 0.25], ["In", "4a", 0, 0, 0], ["Pa", "4b", 0.5, 0.5, 0.5], ["O", "24e", 0.2499, 0, 0]], "relaxed_in": "r²SCAN", "starting_structure": "a calculated one from the Alexandria database"}, "values": {"refractive_index_at_long_wavelengths": 1.95, "electronic_permittivity": 3.8, "refractive_index_at_589_nm": 1.98, "abbe_number": 45, "onset_of_direct_absorption_at_1_per_μm_eV": 6.01, "onset_above_band_gap_eV": 0.79, "onset_of_direct_absorption_at_10_per_μm_eV": 6.35, "direct_absorption_at_589_nm_per_μm": 0, "efficiency_of_an_ideal_solar_cell_0.5_μm_thick_by_direct_absorption_percent": 0.0}, "ground_state": {"method": "r²SCAN", "program": "dft", "energy_above_hull_meV_per_atom": 0, "magnetic_order": "none"}, "notes_on_the_results": {"notes": ["Every transition is moved up by 1.56 eV, which makes the least direct gap 5.23 eV, as in HSE06. That is also its band gap.", "The transition across r²SCAN's least direct gap, at L, is forbidden or nearly so: its Kane energy 2|p|²/m is under 0.01 eV. The first transition at that point whose mean Kane energy is 1 eV or more lies 2.73 eV higher.", "Direct absorption that is under 1 per μm, but can still matter in a thick piece, begins at the least direct gap of 5.23 eV.", "Up to 12 eV, the mean ε₂, smoothed by 0.1 eV, has peaks of 7.7 at 8.6 eV, 6.1 at 9.5 eV and 4.0 at 10.8 eV.", "Spin–orbit coupling, which is left out, narrows the least direct gap by 0.34 eV, and may move the onsets by as much."]}, "run_times": {"this_property": ["HSE06 single point with band energies (10 atoms, 3×3×3 k-mesh, bands at 5 k-points): 26 s on 16 vCPUs (AMD EPYC).", "r²SCAN single point with independent-particle optics (10 atoms, 5×5×5 k-mesh, 97 bands, k·p interpolation between the k-points): 23 s on 4 vCPUs (Intel Xeon).", "r²SCAN single point with independent-particle optics (10 atoms, 5×5×5 k-mesh, 1 k-point for the optics, 41 empty bands): 8 s on 4 vCPUs (Intel Xeon).", "Together these used 9.0 vCPU-minutes."]}}